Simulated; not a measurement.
{"formula": "TaFe4Ag", "space_group": "F-43m", "property": "optical response and colour of a metal", "method": {"name": "r²SCAN", "program": "dft", "known_error": "In our tests on 21 metals, its reflectance near 633 nm missed the measured one by 4 percentage points in the median, but by 19 to 28 in copper, TiN and AuAl₂, and in an earlier test by 38 in VN."}, "notes": ["The spectrum is that of independent particles, without local fields or spin–orbit coupling. The free electrons' damping isn't calculated, but taken as 0.1 eV. The transitions between bands are smeared by 0.1 eV, and their lifetimes, which would smooth peaks and dips, are left out.", "A reflectance is a flat surface's at normal incidence, and the colour is that of its mirror reflection in daylight. They and ε are means over polarisations. The film is free-standing and has that mean ε, and the sunlight is AM1.5G. The sphere is far smaller than the wavelength, and a value for a range is a mean over photon energy.", "These are the figures of the magnetic order that is given, and can change much with that order. The plasma energy and colour can be far off if the moments are false.", "The lowest plasmon is taken as the first energy at which ε₁ rises through zero with an ε₂ under 2, or under 5 if that zero is sharp. The strongest peak of energy loss can lie far higher. Over 8 eV ε₁ often grazes zero, so the plasmon can be many eV wide, and another zero could have counted. Its energy hasn't been tested against measurement.", "The remaining notes are on the crystal's structure and ground state.", "r²SCAN puts the magnetic metals Cr, Fe and Co too low in energy beside many of their compounds, so one that has been made can seem unstable, most of all where that element is among its competing phases.", "The magnetic orders were compared without spin–orbit coupling, which is strong on Ta, and can change which is lowest.", "r²SCAN can give a metal moments that are too large, or that the real one lacks, and can choose the wrong order."], "structure": {"cell": {"a": 6.859}, "sites": [["Ta", "4a", 0, 0, 0], ["Fe", "16e", 0.6262, 0.6262, 0.6262], ["Ag", "4c", 0.25, 0.25, 0.25]], "relaxed_in": "r²SCAN", "starting_structure": "a calculated one from the Alexandria database"}, "values": {"unscreened_plasma_energy_of_free_electrons_eV": 3.63, "lowest_plasmon_eV": 8.66, "interband_onset_eV": null, "reflectance_percent": {"450 nm": 49, "550 nm": 60, "633 nm": 57, "650 nm": 57}, "permittivity_at_633_nm": {"ε1": -0.24, "ε2": 24}, "interband_ε2": {"0.5 eV": 60, "0.75 eV": 79, "1 eV": 54, "1.25 eV": 41, "1.5 eV": 33, "2 eV": 24, "3 eV": 16, "5 eV": 9.1}, "plasmonic_quality_−ε1/ε2_at_633_nm": 0.01, "colour_CIELAB": {"L*": 81, "a*": -4, "b*": 8, "C*": 9}, "sunlight_absorbed_by_an_opaque_piece_percent": 38, "daylight_through_a_10_nm_film_percent": 20, "absorption_of_a_small_sphere_in_water_um2_per_um3": {"400 to 700 nm": 14, "700 to 1350 nm": 4.1}, "mean_interband_ε2_from_800_to_2500_nm": 54}, "ground_state": {"method": "r²SCAN", "program": "dft", "energy_above_hull_meV_per_atom": 164, "magnetic_order": "ferrimagnetic"}, "notes_on_the_results": {"notes": ["The mean ε₁ first rises through zero at 0.39 eV, but with an ε₂ of 63 that is too damped to count as a plasmon. The lowest zero that is sharp, or has little loss, is the plasmon at 8.66 eV.", "Up to 8 eV, the mean ε₂ of the transitions between bands has a local peak of 78 at 0.7 eV. It is already over 1 at 0.3 eV, the lowest energy that is looked at, so no onset is given. A clear window, in which it stays under 1 just above the plasmon, is looked for only where the plasmon lies under 5 eV.", "The absorption of a small sphere of it in water has no strong, clear peak between 0.5 and 5 eV, but rises to 59 μm² per μm³ by 5 eV. The sphere's plasmon needs ε₁ near −3.5 and a small ε₂."]}, "run_times": {"this_property": ["r²SCAN single point with independent-particle optics (6 atoms, 10×10×10 k-mesh, 104 bands, k·p interpolation between the k-points, spin-polarised): 85 s on 4 vCPUs (Intel Xeon)."]}}